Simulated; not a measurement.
{"formula": "CsCuAlF6", "space_group": "Imma", "property": "electric field gradients and quadrupole couplings", "method": {"name": "r²SCAN+U (U = 3 eV on Cu)", "program": "dft", "known_error": "In our tests on 74 crystals, none a known magnet or with a U, 83 quadrupole couplings lay typically 10% from the measured ones, but small ones can be far off, and in four salts with nearly degenerate d orbitals Fe's Mössbauer splittings were mostly 1.6 to 3 times too large."}, "notes": ["The gradients are for atoms at rest. Vzz is the tensor's principal value of largest size. A coupling is the size of eQVzz/h, for the isotope's tabulated quadrupole moment Q (Stone, IAEA, INDC(NDS)-0833, 2021). A site's number counts its element's sites in the structure's order.", "The gradients are those of the magnetic state, whose order, uneven filling of the orbitals or slight distortion can give a site a gradient or an asymmetry that the structure's symmetry forbids. Where it makes a site's atoms differ, the largest is given. An NQR line leaves out the hyperfine field of that order, which would split it.", "The remaining notes are on the crystal's structure and ground state.", "In our tests on five chlorides and bromides, the gap in r²SCAN with a U was up to 1.5 eV too narrow. We have tested no fluoride, whose gap may be several eV too narrow.", "r²SCAN+U can choose the wrong magnetic order, or give one to a crystal that really has none."], "caution": "The crystal's structure or ground state is in some doubt; see the notes after the results.", "structure": {"cell": {"a": 7.035, "b": 7.146, "c": 10.253}, "sites": [["Cs", "4e", 0, 0.25, 0.6308], ["Cu", "4c", 0.25, 0.25, 0.25], ["Al", "4a", 0, 0, 0], ["F", "4e", 0, 0.25, 0.3217], ["F", "4e", 0, 0.25, 0.9569], ["F", "16j", 0.1808, 0.0378, 0.1201]], "relaxed_in": "r²SCAN+U (U = 3 eV on Cu)", "starting_structure": "a calculated one from the Materials Project"}, "values": {"sites": {"Cs": {"Vzz_1e21_V_per_m2": 3.97, "asymmetry": 0.14, "isotope": "133Cs", "quadrupole_coupling_size_MHz": 0.329, "highest_NQR_line_MHz": 0.07}, "Cu": {"Vzz_1e21_V_per_m2": 30.3, "asymmetry": 0.04, "Vzz_axis": "towards a neighbouring F", "isotope": "63Cu", "quadrupole_coupling_size_MHz": 161, "highest_NQR_line_MHz": 80.6}, "Al": {"Vzz_1e21_V_per_m2": 1.67, "asymmetry": 0.04, "isotope": "27Al", "quadrupole_coupling_size_MHz": 5.91, "highest_NQR_line_MHz": 1.77}, "F1": {"Vzz_1e21_V_per_m2": 12.0, "asymmetry": 0.42}, "F2": {"Vzz_1e21_V_per_m2": 10.2, "asymmetry": 0.14}, "F3": {"Vzz_1e21_V_per_m2": 7.88, "asymmetry": 0.38}}}, "ground_state": {"method": "r²SCAN+U", "program": "dft", "energy_above_hull_meV_per_atom": 0, "magnetic_order": "antiferromagnetic"}, "notes_on_the_results": {"notes": ["Among the atoms of Cu, Vzz lies along 2 different directions.", "By Löwdin's projections, Cu's d orbitals hold 9.13 electrons, and dxy + dx²−y² − (dxz + dyz)/2 − dz² is +0.83, with z along the axis of Vzz. These counts move charge from anions to cations, so they compare only between sites with like neighbours, and to about 0.03 electron. A positive imbalance makes Vzz more positive, but uneven p orbitals, which aren't counted, often outweigh it.", "The remaining notes are on the crystal's structure and ground state.", "The electrons with a U may settle in several states, and this is the lowest that a search found in this cell."]}, "run_times": {"this_property": ["r²SCAN+U single point with electric field gradients (18 atoms, 144 k-points, spin-polarised): 17 s on 16 vCPUs (Intel Xeon).", "r²SCAN+U single point (18 atoms, 144 k-points, spin-polarised): 65 s on 16 vCPUs (Intel Xeon).", "Together these used 22 vCPU-minutes."]}}